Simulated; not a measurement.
{"formula": "CdAs2", "space_group": "P4_12_12", "property": "effective masses", "method": {"name": "r²SCAN+rVV10 without spin–orbit coupling or phonons, as the bare bands' conductivity masses, averaged over each edge's carriers at 300 K", "program": "The DFT code and BoltzTraP2 26.3.1", "known_error": "In our tests against HSE06 with spin–orbit coupling, r²SCAN's mean masses were 8% off for the electrons of 12 semiconductors and 13% off for the holes of nine, which were mostly too light."}, "notes": ["A carrier's mass is the harmonic mean over directions.", "The distance to the next band is the least at one k-point, among the states within 0.1 eV of the edge.", "Coordinates of k are in the reciprocal axes of the conventional cell.", "The remaining notes are on the crystal's structure and ground state.", "The gap in r²SCAN+rVV10 is typically 20 to 30% too narrow, by our tests."], "caution": "The crystal's structure or ground state is in some doubt; see the notes after the results.", "structure": {"cell": {"a": 5.607, "c": 20.621}, "sites": [["Cd", "8b", 0.1271, 0.3559, 0.299], ["As", "8b", 0.0069, 0.0255, 0.1269], ["As", "8b", 0.1844, 0.7104, 0.0605]], "relaxed_in": "r²SCAN+rVV10", "starting_structure": "a guess, made by putting other elements into another crystal's structure, and relaxing or resizing it with learned potentials"}, "values": {"electron_mass_mₑ": 0.16, "electron_masses_by_direction_mₑ": {"in the ab plane": 0.16, "along c": 0.15}, "electron_density_of_states_mass_mₑ": 0.24, "effective_density_of_conduction_states_at_300_K_per_cm3": 3e+18, "conduction_bottom_at": "M", "distance_to_the_next_conduction_band_eV": 0.0, "hole_mass_mₑ": 0.77, "hole_masses_by_direction_mₑ": {"in the ab plane": 1.1, "along c": 0.5}, "hole_density_of_states_mass_mₑ": 2.4, "effective_density_of_valence_states_at_300_K_per_cm3": 9.5e+19, "valence_top_at": "near k = (0.42, 0.42, 0)", "distance_to_the_next_valence_band_eV": 0.0}, "measured": ["Measured on CdAs2 (I4122): electron mass 0.2 m_e.", "Measured on CdAs2 (I4122): electron mass 0.58 m_e (in the basal plane, cyclotron resonance).", "Measured on CdAs2 (I4122): electron mass 0.15 m_e (along c, cyclotron resonance).", "Measured on CdAs2 (tetragonal, I4122): hole mass 0.094 m_e (single crystal, longitudinal, cyclotron resonance).", "Measured on CdAs2 (I4122): hole mass 0.346 m_e (in the basal plane, cyclotron resonance).", "Measured on CdAs2 (I4122): hole mass 0.094 m_e (along c, cyclotron resonance)."], "ground_state": {"method": "r²SCAN+rVV10", "program": "dft", "energy_above_hull_meV_per_atom": 22, "magnetic_order": "none"}, "notes_on_the_results": {"notes": ["Two bands meet at the conduction bottom, to within 5 meV.", "The remaining notes are on the crystal's structure and ground state.", "The crystal lies 22 meV per atom above another structure of this formula, one from the Materials Project in space group I4_122."]}, "run_times": {"this_property": ["r²SCAN+rVV10 single point with band energies, 6 runs (24 atoms, 16 k-points): from 16 s (bands at 20 k-points) to 3.5 min (bands at 320 k-points) on 16 vCPUs (AMD EPYC), summing to 13 min.", "r²SCAN+rVV10 single point with band energies (24 atoms, 16 k-points, bands at 1 k-point): 20 s on 4 vCPUs (AMD EPYC).", "BoltzTraP2, band interpolation and Boltzmann transport (24 atoms, 10 bands, 587 irreducible k-points): 11 s on 4 vCPUs (AMD EPYC).", "Together these used 3.6 vCPU-hours."]}}